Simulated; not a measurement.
{"formula": "AgCrO4", "space_group": "P2_1/c", "property": "effective masses", "method": {"name": "r²SCAN without spin–orbit coupling or phonons, as the bare bands' conductivity masses, averaged over each edge's carriers at 300 K", "program": "The DFT code and BoltzTraP2 26.3.1", "known_error": "We have no test on magnets or on bands as narrow as its holes', whose masses depend strongly on the functional, and whose real carriers often hop as small polarons."}, "notes": ["A carrier's mass is the harmonic mean over directions.", "The distance to the next band is the least at one k-point, among the states within 0.1 eV of the edge.", "The moments are held in their order, which a real crystal may have lost at 300 K. Another order, even of nearly the same energy, can halve or double a heavy mass.", "Coordinates of k are in the reciprocal axes of the conventional cell.", "The remaining notes are on the crystal's structure and ground state.", "r²SCAN can choose the wrong magnetic order, or give one to a crystal that really has none."], "caution": "Some of these results are doubtful; see the notes after them.", "structure": {"cell": {"a": 5.336, "b": 8.566, "c": 8.67, "beta": 120.44}, "sites": [["Ag", "4e", 0.0489, 0.0029, 0.3215], ["Cr", "4e", 0.3482, 0.7048, 0.6137], ["O", "4e", 0.185, 0.6136, 0.0711], ["O", "4e", 0.165, 0.5938, 0.4404], ["O", "4e", 0.3228, 0.2252, 0.8415], ["O", "4e", 0.3497, 0.6289, 0.7883]], "relaxed_in": "r²SCAN", "starting_structure": "a calculated one from the Materials Project"}, "values": {"electron_mass_mₑ": 2.1, "electron_masses_by_direction_mₑ": {"along c": 0.97, "along b": 2.6, "normal to the bc plane": 48}, "electron_density_of_states_mass_mₑ": 4.8, "effective_density_of_conduction_states_at_300_K_per_cm3": 2.6e+20, "conduction_bottom_at": "Γ", "distance_to_the_next_conduction_band_of_its_spin_eV": 0.22, "hole_mass_mₑ": 12, "hole_masses_by_direction_mₑ": {"along b": 8.6, "along [10−1]": 11, "at 23° from the normal to the bc plane": 21}, "hole_density_of_states_mass_mₑ": 10, "effective_density_of_valence_states_at_300_K_per_cm3": 8.1e+20, "valence_top_at": "near k = (0.45, 0, −0.77)", "distance_to_the_next_valence_band_of_its_spin_eV": 0.0}, "ground_state": {"method": "r²SCAN", "program": "dft", "energy_above_hull_meV_per_atom": 61, "magnetic_order": "antiferromagnetic"}, "notes_on_the_results": {"notes": ["The gap of these bands, 0.42 eV, is well under HSE06's, 1.66, so their edges may be other states than the real ones, or have other shapes.", "The remaining notes are on the crystal's structure and ground state.", "The crystal's relaxation moved far from the starting structure.", "Another structure of this formula, one from the Materials Project in space group Cmcm, lies 7 meV per atom below the crystal.", "Without a U, the gap in r²SCAN of a compound with moments on an open d shell can be several times too narrow."]}, "run_times": {"this_property": ["r²SCAN single point with band energies, 7 runs (24 atoms, 120 k-points, spin-polarised): from 33 s (bands at 2 k-points) to 3.9 min (bands at 285 k-points) on 16 vCPUs, summing to 14 min.", "BoltzTraP2, band interpolation and Boltzmann transport (24 atoms, 12 bands, 581 irreducible k-points): 26 s on 4 vCPUs (Intel Xeon).", "Together these used 3.8 vCPU-hours."]}}